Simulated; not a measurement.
{"formula": "Pb2SiSe4", "space_group": "P2_1/c", "property": "spin–orbit splittings at the band edges", "method": {"name": "r²SCAN with spin–orbit coupling", "program": "dft", "known_error": "In our tests on 11 semiconductors with no atom heavier than tellurium, r²SCAN's split-off energies were typically 5% under the measured ones (in Carrier and Wei, arXiv:cond-mat/0403409), while its gaps are usually too narrow, and its spin splittings have had only one test against measurement (Sakano et al., arXiv:1205.3005)."}, "notes": ["The bands, and so the gap, were made self-consistent with spin–orbit coupling, with no atom moved.", "The crystal has an inversion, which with time reversal keeps every level twofold, so no band's spins are split.", "Coordinates of k are in the reciprocal axes of the conventional cell.", "The remaining notes are on the crystal's structure and ground state.", "Without spin–orbit coupling, the gap in r²SCAN+rVV10 of a compound of Pb, Bi or Po can be far wider than the real one, as it is in PbTe and Bi₂Te₃.", "With spin–orbit coupling a gap in r²SCAN+rVV10 is usually too narrow, so it needn't be nearer the real one than the gap without."], "caution": "The crystal's structure or ground state is in some doubt; see the notes after the results.", "structure": {"cell": {"a": 8.557, "b": 7.135, "c": 13.696, "beta": 108.06}, "sites": [["Pb", "4e", 0.0552, 0.1541, 0.3718], ["Pb", "4e", 0.4422, 0.6469, 0.1347], ["Si", "4e", 0.2023, 0.2422, 0.1438], ["Se", "4e", 0.0701, 0.7386, 0.9457], ["Se", "4e", 0.2543, 0.527, 0.7364], ["Se", "4e", 0.2704, 0.0246, 0.7635], ["Se", "4e", 0.3686, 0.2331, 0.5422]], "relaxed_in": "r²SCAN+rVV10", "starting_structure": "a measured one from the Crystallography Open Database"}, "values": {"r²SCAN_gap_without_the_coupling_eV": 1.9, "r²SCAN_gap_with_the_coupling_eV": 1.63, "valence_top_at": "near k = (0.54, 0.17, −0.29)", "conduction_bottom_at": "near k = (0.17, 0, −0.33)", "valence_spin_splitting_meV": 0, "valence_spin_splitting_coefficient_α_eV_Å": 0, "conduction_spin_splitting_meV": 0, "conduction_spin_splitting_coefficient_α_eV_Å": 0}, "ground_state": {"method": "r²SCAN+rVV10", "program": "dft", "energy_above_hull_meV_per_atom": 0, "magnetic_order": "none"}, "notes_on_the_results": {"notes": ["Without the coupling, neither edge is a threefold level that lies clear of the other bands, so no split-off energy is given.", "The remaining notes are on the crystal's structure and ground state.", "The ground state's band edges weren't searched for again with spin–orbit coupling, so its gap with that may be too wide."]}, "run_times": {"this_property": ["r²SCAN single point (28 atoms, 12 k-points): 26 s on 4 vCPUs (AMD EPYC).", "r²SCAN single point (28 atoms, 48 k-points): 16 s on 16 vCPUs (AMD EPYC).", "r²SCAN single point with band energies, 3 runs (28 atoms, 12 k-points): from 16 s (bands at 15 k-points) to 20 s (bands at 59 k-points) on 16 vCPUs (AMD EPYC), summing to 55 s.", "r²SCAN+SOC single point with band energies (28 atoms, 12 k-points, with a search for the band edges over many further k-points): 46 s on 16 vCPUs (AMD EPYC).", "Together these used 33 vCPU-minutes."]}}